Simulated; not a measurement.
{"material": "amorphous Hf₀.₆Zr₀.₄O₂ on SiGe₃", "family": "amorphous insulators on silicon, germanium and other cubic channels", "design": {"channel": "SiGe3", "host": "Hf", "guest": "Zr", "share": 0.4, "nitrogen": 0}, "what": "one periodic stack of amorphous Hf₀.₆Zr₀.₄O₂ and SiGe₃(001), with two interfaces", "formula": "Hf24Zr16Ge64O96Si24", "method": "A stack is periodic, with two abrupt interfaces on SiGe₃(001), and has no native oxide, interlayer, hydrogen or fixed charge. The insulator has just enough extra anions to take the electrons of the faces' cut bonds. The channel is an unstrained, ordered cell of eight atoms, and not a random alloy. The insulator was melted and quenched between the faces by the learned potential PET-MAD, with every mass set to 25 u, under restraints that keep the channel whole, its back bonds free of anions, the anions apart and the film unpolarised. Then r²SCAN relaxed it for up to about eight steps at one k-point, with the channel's inner planes held, and lined up the two sides by the potentials at their atoms. The insulator's edges are medians over 6 cells of the glass alone, which PET-MAD quenched and r²SCAN relaxed. They are from PBE0 with 1/ε∞ of exact exchange, in one snapshot of PET-MAD's zero-point and 300 K vibrations. The channel's edges are HSE06's at r²SCAN's lattice, with the valence edge raised as spin–orbit coupling raises r²SCAN's. The code is our DFT code, but for the channel's lattice and spin–orbit shift and the glass's ε∞, which are VASP's.", "check_against_measurements": {"summary": "This method failed its check, against internal photoemission from one group on 12 channels and photoemission from seven groups on silicon. Between channels, a change in the insulator's conduction edge over the channel's valence edge was 0.68 eV off (root mean square), where 0.5 was allowed and predicting no change gives 0.70. A change of insulator was 0.69 eV off for electrons, against 0.64, and 0.87 for holes, against 0.92. Without silica, both were about twice as far off as predicting no change. Against internal photoemission, the conduction edges of insulators other than silica lay 0.5 eV too low on silicon, on average, and 0.5 eV too high on germanium. Barriers for holes were 0.7 eV too high on average, and Al₂O₃'s and HfO₂'s on silicon 0.9 to 2.3 eV too high. Nine of the alloy channels weren't compared, SiGe among them. The channel's gap, which the barrier for electrons subtracts, is unchecked, as are the density, the permittivity and the bonds.", "properties": {}}, "caveats": ["The potential feels no long-range field, and it sets where the ions near the interface end up, and so the interface's dipole. Melting eight pairs again in r²SCAN moved their mean barriers by up to 0.7 eV, and the standard errors leave that out.", "A stack has a gap if r²SCAN gives it over 0.3 eV at its one k-point. The others are averaged in, and the mean is unsound if they are the majority.", "By our own rule, a cell is partly crystallised if its cations' strongest Bragg peak is over half a perfect crystal's. Glassy ones have 0.15 to 0.4 of it, and some lie between.", "The hybrid's gaps of these glasses can miss those of real films by about 2 eV either way. Silica's is 9.9 eV against a measured 8.9 (Afanas'ev and Stesmans, 2000)."], "this_stack": {"electron_barrier_ev": 1.758, "hole_barrier_ev": 3.222, "r2scan_gap_at_one_k_point_ev": 1.171}, "mean_of_all_stacks": {"electron_barrier_ev": 2.026, "hole_barrier_ev": 2.954, "percent_with_a_gap": 100.0}, "partly_crystallised": false, "strongest_bragg_peak_of_the_cations": 0.278, "mean_atom_of_the_channel_faces": {"bonds_to_insulator_anions": 2.125, "bonds_to_insulator_cations": 0.0, "bonds_along_the_face": 0.0, "share_with_under_four_bonds": 0.0}, "largest_force_left_ev_angstrom": 0.046, "quench_ps": 13.8, "structure_from_learned_potential": {"lattice_angstrom": [[11.229, 0.0, 0.0], [0.0, 11.229, 0.0], [0.0, 0.0, 31.005]], "sites_fractional": [["Ge", 0.0132, 0.9726, 0.454], ["Ge", 0.2478, 0.2639, 0.4442], ["Ge", 0.0157, 0.517, 0.4454], ["Ge", 0.224, 0.7271, 0.4487], ["Ge", 0.5476, 0.0113, 0.4675], ["Ge", 0.7298, 0.2371, 0.4497], ["Ge", 0.4612, 0.4671, 0.4537], ["Ge", 0.7778, 0.7838, 0.4532], ["Ge", 0.3831, 0.1079, 0.4118], ["Ge", 0.3702, 0.617, 0.4061], ["Ge", 0.8812, 0.1179, 0.4099], ["Ge", 0.8666, 0.6287, 0.4072], ["Si", 0.1266, 0.3852, 0.3993], ["Si", 0.1299, 0.8708, 0.4021], ["Si", 0.6178, 0.3781, 0.408], ["Si", 0.6328, 0.8874, 0.4092], ["Si", 0.2529, 0.0018, 0.3626], ["Si", 0.2518, 0.5028, 0.3585], ["Si", 0.7524, 0.0023, 0.3628], ["Si", 0.7443, 0.4997, 0.3639], ["Ge", 0.9987, 0.2495, 0.3625], ["Ge", 0.9971, 0.7481, 0.3613], ["Ge", 0.495, 0.2468, 0.364], ["Ge", 0.5035, 0.7543, 0.3659], ["Ge", 0.1264, 0.1236, 0.3169], ["Ge", 0.3736, 0.3764, 0.3169], ["Ge", 0.1264, 0.6236, 0.3169], ["Ge", 0.3736, 0.8764, 0.3169], ["Ge", 0.6264, 0.1236, 0.3169], ["Ge", 0.8736, 0.3764, 0.3169], ["Ge", 0.6264, 0.6236, 0.3169], ["Ge", 0.8736, 0.8764, 0.3169], ["Ge", 0.0014, 0.9986, 0.2706], ["Ge", 0.2486, 0.2514, 0.2706], ["Ge", 0.0014, 0.4986, 0.2706], ["Ge", 0.2486, 0.7514, 0.2706], ["Ge", 0.5014, 0.9986, 0.2706], ["Ge", 0.7486, 0.2514, 0.2706], ["Ge", 0.5014, 0.4986, 0.2706], ["Ge", 0.7486, 0.7514, 0.2706], ["Ge", 0.3736, 0.1236, 0.2253], ["Ge", 0.3736, 0.6236, 0.2253], ["Ge", 0.8736, 0.1236, 0.2253], ["Ge", 0.8736, 0.6236, 0.2253], ["Si", 0.1264, 0.3764, 0.2253], ["Si", 0.1264, 0.8764, 0.2253], ["Si", 0.6264, 0.3764, 0.2253], ["Si", 0.6264, 0.8764, 0.2253], ["Si", 0.2486, 0.9986, 0.1811], ["Si", 0.2486, 0.4986, 0.1811], ["Si", 0.7486, 0.9986, 0.1811], ["Si", 0.7486, 0.4986, 0.1811], ["Ge", 0.0014, 0.2514, 0.1811], ["Ge", 0.0014, 0.7514, 0.1811], ["Ge", 0.5014, 0.2514, 0.1811], ["Ge", 0.5014, 0.7514, 0.1811], ["Ge", 0.1264, 0.1236, 0.1358], ["Ge", 0.3736, 0.3764, 0.1358], ["Ge", 0.1264, 0.6236, 0.1358], ["Ge", 0.3736, 0.8764, 0.1358], ["Ge", 0.6264, 0.1236, 0.1358], ["Ge", 0.8736, 0.3764, 0.1358], ["Ge", 0.6264, 0.6236, 0.1358], ["Ge", 0.8736, 0.8764, 0.1358], ["Ge", 0.0015, 0.9959, 0.0892], ["Ge", 0.2565, 0.2469, 0.0856], ["Ge", 0.005, 0.494, 0.0863], ["Ge", 0.2479, 0.7557, 0.0896], ["Ge", 0.5037, 0.9921, 0.0864], ["Ge", 0.7514, 0.2471, 0.0891], ["Ge", 0.5025, 0.4917, 0.0903], ["Ge", 0.7558, 0.7478, 0.0875], ["Ge", 0.3675, 0.1012, 0.0379], ["Ge", 0.3736, 0.6201, 0.0491], ["Ge", 0.8677, 0.1123, 0.0435], ["Ge", 0.8733, 0.6161, 0.0399], ["Si", 0.139, 0.3785, 0.0389], ["Si", 0.1328, 0.8854, 0.0433], ["Si", 0.622, 0.3635, 0.0448], ["Si", 0.6392, 0.8717, 0.0401], ["Si", 0.2176, 0.0096, 0.9826], ["Si", 0.251, 0.5274, 0.9963], ["Si", 0.7463, 0.0022, 0.9913], ["Si", 0.7247, 0.4987, 0.0013], ["Ge", 0.011, 0.2299, 0.0021], ["Ge", 0.0309, 0.7329, 0.9994], ["Ge", 0.5298, 0.2068, 0.9973], ["Ge", 0.5166, 0.723, 0.0031], ["O", 0.7864, 0.9833, 0.5811], ["O", 0.4953, 0.959, 0.8904], ["Hf", 0.379, 0.929, 0.7354], ["Zr", 0.1897, 0.8397, 0.812], ["O", 0.5099, 0.3006, 0.7751], ["O", 0.5146, 0.7554, 0.558], ["O", 0.1971, 0.2194, 0.7761], ["O", 0.8128, 0.7429, 0.5794], ["Zr", 0.5123, 0.1014, 0.6289], ["O", 0.1573, 0.6333, 0.9796], ["O", 0.0464, 0.6036, 0.6174], ["O", 0.2778, 0.0949, 0.944], ["O", 0.8874, 0.5248, 0.8831], ["O", 0.3332, 0.672, 0.5971], ["O", 0.3495, 0.3606, 0.4762], ["O", 0.9324, 0.43, 0.7358], ["O", 0.2733, 0.1293, 0.8645], ["O", 0.1409, 0.2587, 0.4891], ["O", 0.2015, 0.3279, 0.9048], ["O", 0.653, 0.978, 0.5135], ["Hf", 0.851, 0.3625, 0.9095], ["O", 0.0943, 0.1003, 0.9785], ["Hf", 0.9728, 0.5046, 0.6715], ["O", 0.0927, 0.3554, 0.5642], ["Hf", 0.8422, 0.1768, 0.8299], ["O", 0.3485, 0.3082, 0.7006], ["O", 0.3169, 0.3651, 0.8153], ["O", 0.2706, 0.5127, 0.5462], ["O", 0.2558, 0.0022, 0.7872], ["O", 0.7041, 0.7451, 0.5], ["O", 0.4476, 0.4341, 0.8789], ["O", 0.6448, 0.1002, 0.9799], ["Zr", 0.9359, 0.0508, 0.6152], ["Zr", 0.5927, 0.3486, 0.8502], ["O", 0.2598, 0.0587, 0.7067], ["O", 0.6157, 0.7927, 0.8186], ["O", 0.2715, 0.6066, 0.6707], ["O", 0.8009, 0.2529, 0.5012], ["O", 0.3661, 0.8911, 0.6695], ["O", 0.8416, 0.0045, 0.8518], ["O", 0.0386, 0.8953, 0.6127], ["O", 0.1128, 0.9968, 0.4979], ["O", 0.2961, 0.3579, 0.6079], ["O", 0.5761, 0.1094, 0.6883], ["Zr", 0.9762, 0.8313, 0.7251], ["Hf", 0.2083, 0.9823, 0.6446], ["O", 0.3005, 0.1552, 0.5423], ["O", 0.8556, 0.8417, 0.6717], ["Hf", 0.0725, 0.3495, 0.7743], ["O", 0.1353, 0.5827, 0.8901], ["O", 0.4903, 0.2394, 0.9435], ["Hf", 0.9336, 0.7463, 0.6216], ["O", 0.0647, 0.7863, 0.8629], ["O", 0.8555, 0.1078, 0.6669], ["Zr", 0.2604, 0.4548, 0.8711], ["Zr", 0.3643, 0.4018, 0.7533], ["O", 0.5882, 0.7318, 0.646], ["Hf", 0.6084, 0.1684, 0.7467], ["O", 0.6691, 0.4662, 0.8944], ["O", 0.284, 0.7705, 0.5001], ["Zr", 0.9854, 0.2918, 0.5213], ["O", 0.3402, 0.494, 0.9571], ["Hf", 0.2584, 0.3285, 0.544], ["O", 0.8873, 0.3624, 0.6538], ["O", 0.9786, 0.2692, 0.9466], ["O", 0.0747, 0.2282, 0.7067], ["O", 0.6088, 0.1911, 0.5851], ["Hf", 0.7598, 0.4661, 0.765], ["Hf", 0.1164, 0.0738, 0.7465], ["O", 0.4939, 0.1954, 0.8517], ["Hf", 0.2183, 0.5309, 0.6149], ["O", 0.4661, 0.0641, 0.768], ["O", 0.4485, 0.7328, 0.9524], ["Hf", 0.1139, 0.1715, 0.9099], ["O", 0.906, 0.1711, 0.5655], ["O", 0.0629, 0.9616, 0.6945], ["Zr", 0.1935, 0.7477, 0.9147], ["Hf", 0.6778, 0.8353, 0.555], ["O", 0.5887, 0.6839, 0.8884], ["Hf", 0.4217, 0.1129, 0.905], ["O", 0.5473, 0.9451, 0.6029], ["O", 0.8088, 0.8198, 0.753], ["O", 0.747, 0.3327, 0.8089], ["O", 0.7353, 0.247, 0.8811], ["O", 0.049, 0.0123, 0.8955], ["O", 0.2394, 0.8136, 0.741], ["Hf", 0.3811, 0.652, 0.534], ["O", 0.1279, 0.4183, 0.6574], ["O", 0.4172, 0.9724, 0.4949], ["Zr", 0.4931, 0.5597, 0.9236], ["O", 0.0357, 0.9257, 0.7786], ["O", 0.8551, 0.5779, 0.8028], ["Hf", 0.2212, 0.2594, 0.6598], ["O", 0.187, 0.4591, 0.7439], ["O", 0.1149, 0.6244, 0.4676], ["O", 0.9517, 0.1976, 0.7743], ["O", 0.8953, 0.8801, 0.4731], ["O", 0.7275, 0.302, 0.7267], ["O", 0.3542, 0.6449, 0.8862], ["Zr", 0.7581, 0.895, 0.8084], ["Hf", 0.0143, 0.6093, 0.8419], ["Zr", 0.2143, 0.6378, 0.7284], ["O", 0.3941, 0.5796, 0.7522], ["O", 0.3939, 0.7902, 0.8028], ["O", 0.0403, 0.6713, 0.7058], ["O", 0.8332, 0.6206, 0.6628], ["O", 0.6193, 0.5308, 0.8108], ["O", 0.6167, 0.5852, 0.9804], ["Hf", 0.2723, 0.9889, 0.5293], ["O", 0.3372, 0.1243, 0.6334], ["Hf", 0.5298, 0.6846, 0.7731], ["O", 0.5393, 0.8134, 0.7296], ["Zr", 0.3494, 0.1654, 0.8089], ["O", 0.4914, 0.5491, 0.5], ["Hf", 0.8876, 0.2498, 0.701], ["Zr", 0.7326, 0.6117, 0.8576], ["Zr", 0.7254, 0.1256, 0.5455], ["O", 0.2267, 0.8797, 0.9594], ["O", 0.9703, 0.2449, 0.8669], ["O", 0.0863, 0.4478, 0.8263], ["O", 0.8316, 0.7729, 0.8574], ["Hf", 0.4561, 0.8011, 0.8671], ["O", 0.7975, 0.4194, 0.9671], ["O", 0.2777, 0.8543, 0.8704], ["O", 0.6652, 0.6009, 0.7333], ["Zr", 0.7071, 0.7361, 0.6906], ["O", 0.7217, 0.0708, 0.7842], ["O", 0.6056, 0.1623, 0.4761], ["O", 0.1258, 0.6751, 0.7932], ["Hf", 0.9255, 0.8931, 0.9005], ["O", 0.8158, 0.9472, 0.95], ["O", 0.287, 0.9161, 0.5883], ["O", 0.9515, 0.4382, 0.4881], ["O", 0.0084, 0.775, 0.9435], ["Hf", 0.4424, 0.8022, 0.6198], ["O", 0.1092, 0.125, 0.627]]}, "structure_after_r2scan": {"lattice_angstrom": [[11.229, 0.0, 0.0], [0.0, 11.229, 0.0], [0.0, 0.0, 31.005]], "sites_fractional": [["Ge", 0.0105, 0.9713, 0.4549], ["Ge", 0.2506, 0.2655, 0.4445], ["Ge", 0.0182, 0.5183, 0.4464], ["Ge", 0.2232, 0.7276, 0.4498], ["Ge", 0.5465, 0.0138, 0.4666], ["Ge", 0.7304, 0.2378, 0.4494], ["Ge", 0.4632, 0.4684, 0.4547], ["Ge", 0.78, 0.7834, 0.454], ["Ge", 0.3831, 0.1094, 0.4126], ["Ge", 0.3701, 0.6174, 0.4074], ["Ge", 0.8811, 0.1186, 0.4109], ["Ge", 0.8682, 0.6281, 0.4082], ["Si", 0.1285, 0.3862, 0.4004], ["Si", 0.1305, 0.8727, 0.4033], ["Si", 0.6192, 0.3798, 0.4087], ["Si", 0.6361, 0.8872, 0.4102], ["Si", 0.2536, 0.0025, 0.3627], ["Si", 0.2524, 0.5037, 0.3586], ["Si", 0.7535, 0.0022, 0.3627], ["Si", 0.7456, 0.501, 0.3637], ["Ge", 0.9998, 0.2504, 0.3627], ["Ge", 0.9986, 0.7489, 0.3617], ["Ge", 0.4956, 0.2482, 0.3641], ["Ge", 0.5048, 0.7546, 0.3659], ["Ge", 0.1264, 0.1236, 0.3169], ["Ge", 0.3736, 0.3764, 0.3169], ["Ge", 0.1264, 0.6236, 0.3169], ["Ge", 0.3736, 0.8764, 0.3169], ["Ge", 0.6264, 0.1236, 0.3169], ["Ge", 0.8736, 0.3764, 0.3169], ["Ge", 0.6264, 0.6236, 0.3169], ["Ge", 0.8736, 0.8764, 0.3169], ["Ge", 0.0014, 0.9986, 0.2706], ["Ge", 0.2486, 0.2514, 0.2706], ["Ge", 0.0014, 0.4986, 0.2706], ["Ge", 0.2486, 0.7514, 0.2706], ["Ge", 0.5014, 0.9986, 0.2706], ["Ge", 0.7486, 0.2514, 0.2706], ["Ge", 0.5014, 0.4986, 0.2706], ["Ge", 0.7486, 0.7514, 0.2706], ["Ge", 0.3736, 0.1236, 0.2253], ["Ge", 0.3736, 0.6236, 0.2253], ["Ge", 0.8736, 0.1236, 0.2253], ["Ge", 0.8736, 0.6236, 0.2253], ["Si", 0.1264, 0.3764, 0.2253], ["Si", 0.1264, 0.8764, 0.2253], ["Si", 0.6264, 0.3764, 0.2253], ["Si", 0.6264, 0.8764, 0.2253], ["Si", 0.2486, 0.9986, 0.1811], ["Si", 0.2486, 0.4986, 0.1811], ["Si", 0.7486, 0.9986, 0.1811], ["Si", 0.7486, 0.4986, 0.1811], ["Ge", 0.0014, 0.2514, 0.1811], ["Ge", 0.0014, 0.7514, 0.1811], ["Ge", 0.5014, 0.2514, 0.1811], ["Ge", 0.5014, 0.7514, 0.1811], ["Ge", 0.1264, 0.1236, 0.1358], ["Ge", 0.3736, 0.3764, 0.1358], ["Ge", 0.1264, 0.6236, 0.1358], ["Ge", 0.3736, 0.8764, 0.1358], ["Ge", 0.6264, 0.1236, 0.1358], ["Ge", 0.8736, 0.3764, 0.1358], ["Ge", 0.6264, 0.6236, 0.1358], ["Ge", 0.8736, 0.8764, 0.1358], ["Ge", 0.0006, 0.9966, 0.0901], ["Ge", 0.2567, 0.2466, 0.0863], ["Ge", 0.0041, 0.495, 0.0874], ["Ge", 0.2465, 0.7577, 0.0905], ["Ge", 0.5028, 0.993, 0.0869], ["Ge", 0.7508, 0.2474, 0.09], ["Ge", 0.5019, 0.493, 0.091], ["Ge", 0.756, 0.7475, 0.0885], ["Ge", 0.3687, 0.1041, 0.038], ["Ge", 0.3744, 0.6245, 0.0502], ["Ge", 0.8688, 0.1152, 0.0441], ["Ge", 0.8735, 0.6172, 0.0405], ["Si", 0.1384, 0.3802, 0.0404], ["Si", 0.1316, 0.8876, 0.0439], ["Si", 0.6223, 0.3654, 0.0459], ["Si", 0.6404, 0.8734, 0.0415], ["Si", 0.2195, 0.0115, 0.986], ["Si", 0.25, 0.5299, 0.9995], ["Si", 0.7459, 0.005, 0.9936], ["Si", 0.7253, 0.4996, 0.0033], ["Ge", 0.0113, 0.2343, 0.0041], ["Ge", 0.0304, 0.7351, 0.0014], ["Ge", 0.5304, 0.2107, 0.9989], ["Ge", 0.5186, 0.7264, 0.0046], ["O", 0.7843, 0.9865, 0.5815], ["O", 0.4958, 0.9597, 0.8938], ["Hf", 0.3802, 0.94, 0.7332], ["Zr", 0.1965, 0.8416, 0.8138], ["O", 0.5068, 0.3, 0.7759], ["O", 0.5154, 0.7555, 0.5591], ["O", 0.195, 0.2221, 0.7777], ["O", 0.809, 0.7471, 0.5827], ["Zr", 0.5102, 0.1034, 0.6288], ["O", 0.1565, 0.6346, 0.9819], ["O", 0.0451, 0.6057, 0.6186], ["O", 0.2773, 0.0946, 0.9451], ["O", 0.8856, 0.5271, 0.8847], ["O", 0.3373, 0.6677, 0.5982], ["O", 0.3532, 0.3593, 0.4772], ["O", 0.9306, 0.4321, 0.7372], ["O", 0.2723, 0.1327, 0.8662], ["O", 0.1436, 0.2596, 0.4897], ["O", 0.1999, 0.3329, 0.9063], ["O", 0.6558, 0.9793, 0.5131], ["Hf", 0.8493, 0.3644, 0.9105], ["O", 0.0985, 0.1075, 0.9815], ["Hf", 0.9733, 0.5066, 0.6727], ["O", 0.0934, 0.3537, 0.565], ["Hf", 0.84, 0.1788, 0.8315], ["O", 0.3446, 0.31, 0.7013], ["O", 0.3153, 0.3685, 0.8165], ["O", 0.2704, 0.5125, 0.547], ["O", 0.2568, 0.0045, 0.7882], ["O", 0.7071, 0.7431, 0.5012], ["O", 0.4449, 0.4362, 0.8808], ["O", 0.6441, 0.1025, 0.9824], ["Zr", 0.9318, 0.0548, 0.6152], ["Zr", 0.59, 0.3507, 0.8517], ["O", 0.2578, 0.0637, 0.7067], ["O", 0.6161, 0.7898, 0.8221], ["O", 0.2651, 0.6084, 0.6715], ["O", 0.8031, 0.254, 0.5007], ["O", 0.3616, 0.8921, 0.6689], ["O", 0.8404, 0.0053, 0.8535], ["O", 0.0355, 0.8984, 0.6145], ["O", 0.1114, 0.9981, 0.4985], ["O", 0.2948, 0.358, 0.6087], ["O", 0.5645, 0.1029, 0.6904], ["Zr", 0.9761, 0.8319, 0.728], ["Hf", 0.205, 0.9825, 0.6437], ["O", 0.3001, 0.1532, 0.5432], ["O", 0.8565, 0.8416, 0.6746], ["Hf", 0.0705, 0.3531, 0.7754], ["O", 0.1311, 0.5868, 0.8909], ["O", 0.4906, 0.2408, 0.9448], ["Hf", 0.9322, 0.7484, 0.6234], ["O", 0.064, 0.7923, 0.8651], ["O", 0.8545, 0.1096, 0.6682], ["Zr", 0.257, 0.4593, 0.8721], ["Zr", 0.3625, 0.403, 0.7539], ["O", 0.5846, 0.7373, 0.65], ["Hf", 0.6056, 0.1682, 0.7476], ["O", 0.6687, 0.4647, 0.8962], ["O", 0.2838, 0.7714, 0.5015], ["Zr", 0.9864, 0.2925, 0.5212], ["O", 0.3423, 0.4929, 0.9618], ["Hf", 0.259, 0.3275, 0.5441], ["O", 0.8866, 0.3649, 0.6557], ["O", 0.9781, 0.2718, 0.9485], ["O", 0.0725, 0.2301, 0.7082], ["O", 0.6087, 0.1922, 0.5856], ["Hf", 0.7569, 0.4673, 0.7663], ["Hf", 0.116, 0.0757, 0.7475], ["O", 0.4923, 0.1973, 0.8533], ["Hf", 0.2162, 0.531, 0.6146], ["O", 0.4649, 0.0669, 0.7706], ["O", 0.4524, 0.7368, 0.9536], ["Hf", 0.1162, 0.1734, 0.9129], ["O", 0.904, 0.1739, 0.566], ["O", 0.0662, 0.9582, 0.6967], ["Zr", 0.1891, 0.7515, 0.917], ["Hf", 0.6775, 0.8371, 0.5543], ["O", 0.5877, 0.6795, 0.8916], ["Hf", 0.4218, 0.114, 0.9065], ["O", 0.5441, 0.9473, 0.6034], ["O", 0.8073, 0.8209, 0.7556], ["O", 0.7442, 0.3343, 0.8102], ["O", 0.7334, 0.2477, 0.8822], ["O", 0.0454, 0.0174, 0.8988], ["O", 0.2549, 0.8137, 0.7446], ["Hf", 0.3816, 0.6516, 0.5346], ["O", 0.127, 0.4193, 0.6583], ["O", 0.4217, 0.9704, 0.4971], ["Zr", 0.4909, 0.5565, 0.9269], ["O", 0.0374, 0.9299, 0.7803], ["O", 0.8515, 0.5769, 0.8045], ["Hf", 0.2191, 0.2598, 0.66], ["O", 0.1855, 0.4628, 0.7457], ["O", 0.114, 0.6269, 0.4697], ["O", 0.949, 0.2011, 0.7758], ["O", 0.8987, 0.8745, 0.4755], ["O", 0.7248, 0.3015, 0.7281], ["O", 0.3496, 0.6433, 0.8919], ["Zr", 0.7543, 0.8967, 0.8103], ["Hf", 0.0108, 0.6158, 0.8433], ["Zr", 0.2163, 0.6407, 0.7296], ["O", 0.3943, 0.5796, 0.7522], ["O", 0.3907, 0.7702, 0.8114], ["O", 0.0411, 0.6743, 0.7072], ["O", 0.8324, 0.6215, 0.6647], ["O", 0.6158, 0.5303, 0.8127], ["O", 0.6161, 0.5862, 0.9831], ["Hf", 0.2726, 0.9871, 0.5286], ["O", 0.3352, 0.1247, 0.6335], ["Hf", 0.5245, 0.6874, 0.7759], ["O", 0.5326, 0.8196, 0.7342], ["Zr", 0.3476, 0.1693, 0.8104], ["O", 0.4925, 0.547, 0.5021], ["Hf", 0.8861, 0.2515, 0.7024], ["Zr", 0.7298, 0.612, 0.8591], ["Zr", 0.724, 0.1288, 0.5446], ["O", 0.2265, 0.8815, 0.9616], ["O", 0.9671, 0.2491, 0.8683], ["O", 0.0841, 0.4546, 0.8268], ["O", 0.8322, 0.7722, 0.8594], ["Hf", 0.4557, 0.7979, 0.8734], ["O", 0.797, 0.4206, 0.9686], ["O", 0.2774, 0.8566, 0.8738], ["O", 0.6639, 0.604, 0.7358], ["Zr", 0.7084, 0.7361, 0.6929], ["O", 0.718, 0.072, 0.7862], ["O", 0.6063, 0.1645, 0.4768], ["O", 0.1183, 0.6841, 0.7935], ["Hf", 0.9238, 0.8964, 0.9019], ["O", 0.8152, 0.9494, 0.9524], ["O", 0.2834, 0.9153, 0.588], ["O", 0.9547, 0.4412, 0.4899], ["O", 0.0068, 0.7781, 0.9458], ["Hf", 0.4424, 0.8024, 0.6201], ["O", 0.1054, 0.1262, 0.6288]]}, "definitions": "The barrier for holes is the channel's valence edge less the insulator's, and that for electrons is the insulator's conduction edge less the channel's. By our own rule, the glass's valence edge passes over one filled level for every 20 anions, which in oxides usually puts it 0.2 to 0.7 eV under the highest, and with nitrogen can put it further. Its conduction edge passes over up to as many empty levels that are spread over fewer than ten atoms.", "run_times": ["r²SCAN and HSE06 on the channel's crystal in our DFT code (8 atoms): 227 s on 16 vCPUs (AMD EPYC).", "melt, quench and vibrations of the glass with PET-MAD, 6 runs (99 atoms): 1,323 to 3,395 s each on 4 vCPUs (AMD EPYC, Intel Xeon).", "r²SCAN relaxation of the glass in our DFT code, 6 runs (99 atoms): 97 to 280 s each on 16 vCPUs (AMD EPYC, Intel Xeon).", "levels of the glass in our DFT code, once with HSE06 and twice with dielectric-dependent PBE0, 6 runs (99 atoms): 339 to 911 s each on 16 vCPUs (AMD EPYC, Intel Xeon).", "melt and quench of the insulator on the channel with PET-MAD, 10 runs (224 atoms): 622 to 1,335 s each on 16 vCPUs (AMD EPYC, Intel Xeon).", "r²SCAN relaxation of the stack in our DFT code, 10 runs (224 atoms): 238 to 698 s each on 16 vCPUs (AMD EPYC, Intel Xeon)."]}